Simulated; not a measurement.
{"film": "Ni", "face": "Ni(111)", "precursor": "Ni(dmap)2", "co_reactants": ["N2O"], "abbreviations": {"Hdmap": "1-dimethylamino-2-propanol, C5H13NO", "dmap": "1-dimethylamino-2-propoxide, C5H12NO"}, "about": "A calculated cycle of thermal atomic layer deposition (ALD), in growth on one face of the film itself, so it says nothing of nucleation on another material. Its values are calculated, and use a measurement only where they say so. The precursor and the process may never have been tried, and volatility wasn't calculated. * marks an adsorbed species, (g) a gas and (s) a solid. Formulas show which atoms are joined, and no multiple bonds.", "caveat": "In rev-vdW-DF2's tests of this slab with Cl, CO and an adatom, a finer k-mesh than the energies' moved an energy of adsorption by up to 0.01 eV (0.8%), a wider cell (where the site was the same) by 0.007 eV (0.4%), and more held layers by 0.01 eV (0.6%), where the percentages are of those energies' mean size. r²SCAN+rVV10 makes the clean slab a stronger magnet than rev-vdW-DF2 does (0.81 μB an atom against 0.65), and can stand apart on it: counted from CH₄ and H₂, it puts a C atom 0.48 eV higher, against at most 0.13 on the pure metals without spin.", "series": ["Thermal ALD on Ni(111) with N2O, in which the metal's precursor changes", "Thermal ALD on Ni(111) from Ni(dmap)2, in which the co-reactant changes", "Thermal ALD from Ni(dmap)2 and N2O, in which the film or its face changes"], "conditions": "Ni(dmap)2 at 10 Pa for 2 s, then N2O at 100 Pa for 10 s, each followed by 5 s in vacuum.", "method": {"slab": "The slab was cut from the crystal at rev-vdW-DF2's lattice (a = 3.497 Å), and is 6.1 Å thick, with its lowest 50% of atoms held. It's a magnet in rev-vdW-DF2, with up to 0.7 μB on an atom, and the learned potentials that proposed its structures take no spin.", "dft": "Plane-wave PAW DFT in our DFT code. Each adsorbed fragment and each step was calculated alone on a slab about 11 to 14 Å wide. Learned potentials proposed poses and paths, and rev-vdW-DF2 gave the structures and the adsorbates' harmonic vibrations. r²SCAN+rVV10, optB88-vdW and RPBE are single points on those. optB88-vdW is close kin to rev-vdW-DF2, so their agreement shows little. RPBE has no dispersion, and can leave a molecule unbound on those structures, which acts as a false barrier to its landing, so its kinetics means little for bulky precursors.", "network": "The steps were listed by rule: the loss of each ligand, the scissions of small fragments, chosen transfers of H and of ligands, and the ways to volatile products. A step outside that list may be faster. A metal complex or silane that any of our cycles doses is taken only in the pose in which it lands, even where a step makes it on the face. Some have a form that is lower by 0.2 to about 2 eV, so such a step can be far too slow. A larger ligand breaks down only by the one or two routes that a rough search with the learned potential PET-MAD found easiest, and takes H in one order. That choice matters: for one Ru precursor, adding other cycles' carbon fragments cut the growth 7 to 600 times, and the precursor's own deposition thousands of times.", "rates": "Harmonic transition-state theory, on the adsorbates' own modes less a saddle's lowest, with those under 50 cm⁻¹ raised to that, and ideal gases with their full entropy. There's no tunnelling, and equivalent paths count once. Diffusion and a molecule's landing in its adsorbed state are assumed to have no barrier. An atom joins or leaves a solid, with no barrier, as a bare adatom. On a flat face a lone one usually lies well above the solid, so the last ligand may leave more easily at a real step or island. A metal atom can also do so with one of the face's O, as at a kink, and in a further run with one halogen. Either can give etching, which may or may not be real. Where DFT's layers of a compound film's own elements, or of Al or Zn, gather into islands, atoms also pass straight between those and the solids, which can speed etching as well as growth, though a step's values are a lone adatom's. Other atoms first have to leave theirs.", "simulation": "Our own mean-field rate equations, with 15 sites a nm² and nothing fitted to measurements, ran from the clean face for up to 100 cycles. Residues can go on building up for thousands, so even a growth that isn't marked as still changing may later fall, or stop. By-products never return, one with a metal, Si or B but no C or H leaves no faster than its vapour pressure in that functional allows (where it isn't also a reactant, and the calculated solids and 100 Pa of O2 can make it up; RPBE's is often many powers of ten above the others', and can give false etching), and the face keeps its structure. In a cycle, residues stay on top and block the face, and a solid that their chemical potentials favour is only noted. The precursor was also run by itself, on the steps that all its cycles on this face share, and once more with its metal's carbides, nitrides, oxides and phosphides free to grow and one atomic layer of the film within reach. Any carbon of its own can also become graphite, with no barrier, in a third such run, and in no other. In those three its own O, and its N except on a nitride, are crowded as its other fragments are. No other solid has a surface of its own, so the model can miss the growth of an oxide that ends a real window. The cycles ended sooner only where they repeated exactly, or were very slow to integrate. Any others are marked as still changing if their deposit varied by over 5% plus 0.005 atoms a nm² in the last 30, unless they swing. A swing's mean can depend on the time steps. Bare foreign adatoms that are under 1e-20 a site name no solid, unless the face also holds islands of them, or bare carbon chains.", "crowding": "A fragment's binding weakens as in DFT's layers of it, or of one with the same two or more atoms other than H, and steeply beyond the densest, which a small cell can make too sharp for a large ligand. Any other, and NH3, is raised by the layer's spreading pressure times its van der Waals footprint, and if it's volatile by at most its binding. Any attraction in DFT's layers is left out, unless single atoms gather into islands. A gas with a calculated vapour pressure counts as volatile above 1e-4 Pa, a sharp switch that can itself start or stop the growth. Only this cycle's own layers lend their curves, so another cycle on this face may crowd the same fragment differently. A molecule that may lie on top of the layer takes almost no room, so one that evaporates slowly can pile up past a layer. A metal complex's saddle is raised as its reactants are, and any other by the mean of its two sides. There are no hydrogen bonds between unlike species, so NH3 and H2O are hindered too much. In 5678 of our rev-vdW-DF2 calculations of a fragment or a saddle in a layer of another, made after this rule was chosen, the mean rise was 0.52 eV, and 0.80 eV by this rule, whose mean error was 0.50 eV (77% of the rises' mean size). 40% of those layers were of O, CO, Cl or F, and 75% on pure metals. A full layer can jam, since a step's products need their whole size in it, which can give a false lack of growth. Growth can be very sensitive to those sizes: making one residue 7% smaller cut one cycle's a hundredfold, and giving fragments that differ only in H their own sizes, in place of one, moved some onsets by over 200 K, in several functionals alike. The model also assumes that H crowds only H, that bare metal atoms crowd only each other, that a co-reactant's own O, N, halogen, Si, B, Al or Zn species crowd only each other (but for O beside a halide or oxide precursor), and that all the rest crowd each other. In DFT's layers those groups do crowd each other. The assumption stands in for a real layer's defects and for reactions on top of it, so the groups' amounts can add up to more than a real face holds. One further run has a single group. Where a layer was calculated in two cells, and its lone fragment binds more strongly in the wider one than in the narrower, that gain is left out, as is any smaller repulsion."}, "checks_against_measurements": ["This model missed our pass mark against published processes (70% of each outcome right, and temperatures within 50 K, better than guessing their median and 75% in order). So did an earlier version, whose cases guided its changes. It ran at its own doses, on flat faces, and is fitted to no case, but wasn't built blind to any. Growth counted, self-limited or not, at any temperature that the paper tried, unless one foreign solid stayed favoured. The figures are rev-vdW-DF2's. Its new cases are too few for a pass. Of 6 processes that grew the metal, it grew it in 3, but all of those are just old cases with one more dose. In 6 that grew an oxide or a nitride, it grew no metal, but nothing else either. For 7 precursors, its temperatures of decomposition were a mean 219 K from the published ones (42% of the absolute temperature; +162 K with its sign), or 120 K (23%; +40 K) if their carbon can become graphite, against 85 K for guessing their median. Many of the published ones are only upper bounds, and one is disputed. On the old cases, which are no test of the changes, it grew the metal in 19 of the 24 that did (RPBE in 4, and rev-vdW-DF2 in 2 if every adsorbate crowds every other), and wrongly in 3 of the 11 that didn't. It was off by 78 K (16%; +58 K) in 18 lowest reported temperatures of growth, against 47 K for guessing, and by 267 K (50%; +255 K) in 8 of decomposition, or 126 K (24%; +37 K) with graphite, against 86 K. Temperatures outside 50 to 650 °C count as those ends, and without graphite 9 of the 15 precursors didn't decompose below 650 °C. Most of the processes that grew the metal burn the ligands of Ru, Rh or Ir, and none confirms the model's growth from a chloride, or of a silicide or an aluminide.", "The model also missed our pass mark on published processes for Co, Cu, Ni, Pt, W and four nitrides, with no silicide or aluminide among them. They were listed beforehand, but the model was then changed after runs on closely related cycles, and a few weren't calculated. In rev-vdW-DF2 it grew the metal in 13 of 15 that did (7 if every adsorbate crowds every other, and 4 in RPBE), though two of those were only a Cu precursor's own decomposition. The count stayed at 13 until more of nitrogen's steps were added, which made it 14, but that came after these results had been seen, so the gain is no test. It grew the metal in just 2 of 12 more that had been set aside as poorer tests. It grew a conducting nitride in 2 of 10 that did, and only from 450 °C. Of 28 that gave an oxide, another nitride or nothing, it wrongly grew the conductor in 11 (4 with that crowding), and nothing in 14. With O₂ or O₃ as the only co-reactant, all 12 processes of Co, Cu, Ni and W really gave oxides, but it gave the metal in 7. It was off by a mean 122 K (23% of the absolute temperature; +89 K with its sign) in 11 lowest reported temperatures of growth, most of all on the nitrides, against 79 K for guessing their median. In 11 temperatures of decomposition, many only bounds and none on Cu or Ni, it was off by 264 K (51%; +264 K), or 135 K (26%; +84 K) with graphite, against 66 K. Those figures count as 650 °C the 2 that didn't grow below that, and the 7 that didn't decompose (1 with graphite).", "Against the tabulated enthalpies of 26 whole reactions of 12 precursors (halides, carbonyls and RuO₄), for each molecule of precursor, the mean absolute error was 1.57 eV (47% of the mean size) in rev-vdW-DF2, 1.59 (47%) in r²SCAN+rVV10, 1.94 (57%) in optB88-vdW and 1.76 (52%) in RPBE. Every one was too far uphill in every method, so the methods' spread doesn't show this error. VASP repeated three of them in all but RPBE, and was a further 0.05 to 0.36 eV uphill (2% to 13% of the error). In rev-vdW-DF2, 93 differences between them of over 0.3 eV (5.1 on average) were 15% off, and 95% had the right sign. So rev-vdW-DF2 missed our pass mark (0.5 eV and 15%). For 3 that burn two precursors' ligands, the mean absolute error was 5.53 eV (8.9% of the mean size) in rev-vdW-DF2, 4.46 (7.1%) in r²SCAN+rVV10, 5.67 (9.1%) in optB88-vdW and 4.88 (7.8%) in RPBE. So rev-vdW-DF2 missed our pass mark (the same).", "Against 15 barriers of small molecules on Ru, Rh, Ir and NiAl, derived from measurements (three are those of functionals that match molecular beams, one of them RPBE), the mean absolute error was 0.41 eV (46% of the mean size) in rev-vdW-DF2, 0.50 (55%) in r²SCAN+rVV10, 0.35 (39%) in optB88-vdW and 0.16 (18%) in RPBE. On average rev-vdW-DF2 put the 7 from the gas 0.56 eV (77%) too low, the 5 splittings on the surface 0.29 eV (31%) too low and the 3 recombinations 0.28 eV (22%) too high. In rev-vdW-DF2, 29 differences between them of over 0.2 eV (0.87 on average) were 58% off, and 86% had the right sign. So rev-vdW-DF2 missed our pass mark (0.2 eV and 25%, with differences under 50% off and 85% right in sign). RPBE met it. Trends between faces are barely tested. No measured case had a halogen, a precursor or a large ligand, or was on Mo or a silicide.", "Against 9 binding energies of H, O and small molecules on Ru, Rh and Ir, derived from measurements, the mean absolute error was 0.33 eV (29% of the mean size) in rev-vdW-DF2, 0.49 (43%) in r²SCAN+rVV10, 0.33 (29%) in optB88-vdW and 0.29 (25%) in RPBE. In rev-vdW-DF2, all of them were too strong. RPBE's error is mostly that of NH₃ and two alkanes, which it binds too weakly or not at all. In rev-vdW-DF2, 7 differences between them of over 0.2 eV (0.61 on average) were 25% off, and 100% had the right sign. So rev-vdW-DF2 missed our pass mark (0.2 eV and 25%, with differences under 50% off and 85% right in sign). Trends between faces are barely tested. No measured case had a halogen, a precursor or a large ligand, or was on Mo or a compound."], "this_network": {"fragments": 89, "steps": {"with a saddle": 170, "with no saddle on their lowest proposed path": 2, "with an estimated top": 1}, "layers": 17}, "how_steps_are_given": "Each functional's list is the reaction energy and the barrier (electronic, in eV), and log10 of the rate constant per second at 200, 300 and 400 °C. All are for the bare face, and count from reactants that lie apart, so crowding changes them. A rate is the constant times each reactant's coverage, and a landing's is for one site at its dose's pressure. The bonds and the prefactor are rev-vdW-DF2's, and the prefactor goes with the electronic barrier at 300 °C. The lists of fastest steps rank only scissions, chosen transfers and desorption, and not additions or most other reverse steps, which may be faster.", "cycle": {"simulation": "rev-vdW-DF2's at 225 °C", "outcome": "self-limited growth, with solid C favoured", "its last cycle's balance for each Ni atom, to two figures, without traces but with side reactions, which an endless supply of gas can make huge": "Ni(dmap)2(g) + 0.79 N2O(g) → Ni(s) + 1.9 CH3N(CH3)CH2C(CH3)O(g) + 0.41 CO2(g) + 0.15 HCN(g) + 0.067 CO(g) + 1.6 H2(g) + 0.78 N2(g)", "route": "One closed route along that cycle's net flows, for one unit of Ni. Others run beside it, so its net reaction needn't be the balance. On balance this route takes up no N2O.", "net": {"reaction": "Ni(dmap)2(g) → Ni(s) + 2 CH3N(CH3)CH2C(CH3)O(g) + H2(g)", "electronic energy, and free energy at 200, 300 and 400 °C with each gas at 1 bar, in eV": {"rev-vdW-DF2": [1.03, -1.21, -1.61, -2.01], "r²SCAN+rVV10": [1.39, -0.84, -1.24, -1.64], "optB88-vdW": [1.13, -1.11, -1.51, -1.9], "RPBE": [0.17, -2.07, -2.47, -2.86]}, "agreement": "The functionals agree on the sign at 300 °C, where they differ by up to 1.23 eV, or 72% of its mean size.", "by_other_methods": {"about": "Enthalpy at 298 K, partly from measurement. The gases and the solid's free atoms are in each method, in Gaussians, with rev-vdW-DF2's vibrations. The atoms condense by their elements' measured enthalpies of sublimation (CRC Handbook, 2000), and a compound forms from its elements in rev-vdW-DF2. It has no spin–orbit coupling, whose lowering of a heavy atom would put deposition further downhill. No rate or simulation uses it. Against the tabulated enthalpies of 12 reductions of gaseous halides and oxides by H₂, the mean absolute error was 0.46 eV (20% of the mean size) in ωB97M-V, 0.55 (23%) in ωB97M(2) and 0.35 (15%) in CCSD(T). So ωB97M-V missed our pass mark (0.5 eV and 15%). On the 26 reactions by which the slabs' methods were checked, the mean absolute error was 0.72 eV (21% of the mean size) in ωB97M-V, 0.85 (25%) in ωB97M(2) and 0.32 (9.4%) in CCSD(T). On the 3 that burn ligands, the mean absolute error was 1.68 eV (2.7% of the mean size) in ωB97M-V, 1.68 (2.7%) in ωB97M(2) and 0.32 (2.1%) in CCSD(T) (on the 1 that gave a value). No scored case had Rh or Ir. The double hybrid ωB97M(2) can break down on Ni and Co complexes: it gives 4.0 eV for Ni(CO)4 → Ni + 4 CO, over twice CCSD(T)'s 1.9. No scored case had Co.", "enthalpy_at_25_°C_eV": {"CCSD(T)": 1.46, "ωB97M-V": 0.66, "ωB97M(2)": 1.64}}}, "doses": [{"dose": "Ni(dmap)2", "sum": "Ni(dmap)2(g) → Ni(s) + 2 CH3N(CH3)CH2C(CH3)O(g) + H2(g)", "steps": [{"step": "Ni(dmap)2(g) → Ni(dmap)2*", "rev-vdW-DF2": [-2.28, 0.0, 3.7, 3.7, 3.6], "r²SCAN+rVV10": [-2.98, 0.0, 3.7, 3.7, 3.6], "optB88-vdW": [-2.53, 0.0, 3.7, 3.7, 3.6], "RPBE": [0.22, 0.22, -3.9, -3.4, -3.0]}, {"step": "Ni(dmap)2* → Ni(CH3N(CH3)CH2C(CH3)O)(dmap)* + H*", "rev-vdW-DF2": [-0.42, 0.79, 7.4, 8.6, 9.5], "r²SCAN+rVV10": [-0.34, 1.04, 4.7, 6.4, 7.7], "optB88-vdW": [-0.31, 0.86, 6.6, 8.0, 9.0], "RPBE": [0.09, 0.63, 9.1, 10.0, 10.7], "bonds_at_the_saddle": "C–H 1.68 Å", "log10_prefactor": 15.6}, {"step": "Ni(CH3N(CH3)CH2C(CH3)O)(dmap)* → Ni(dmap)* + CH3N(CH3)CH2C(CH3)O*", "note": "Its lowest proposed path had no saddle. Any further barrier is the height of a pose on that path over the lowest one.", "rev-vdW-DF2": [0.13, 0.61, 7.5, 8.7, 9.6], "r²SCAN+rVV10": [0.05, 0.53, 8.3, 9.4, 10.2], "optB88-vdW": [0.16, 0.57, 7.9, 9.0, 9.9], "RPBE": [-0.26, 0.49, 8.8, 9.8, 10.5], "log10_prefactor": 14.1}, {"step": "Ni(dmap)* → Ni* + dmap*", "note": "Its lowest proposed path had no saddle. Any further barrier is the height of a pose on that path over the lowest one.", "rev-vdW-DF2": [0.31, 6.1, 7.0, 7.7], "r²SCAN+rVV10": [0.21, 0.36, 8.0, 8.6, 9.0], "optB88-vdW": [0.31, 0.56, 5.9, 6.9, 7.6], "RPBE": [0.78, 1.17, -0.6, 1.5, 3.0], "log10_prefactor": 11.8}, {"step": "dmap* → CH3N(CH3)CH2C(CH3)O* + H*", "rev-vdW-DF2": [0.16, 0.87, 5.5, 6.9, 7.9], "r²SCAN+rVV10": [0.29, 1.0, 4.2, 5.8, 7.0], "optB88-vdW": [0.25, 0.97, 4.5, 6.1, 7.2], "RPBE": [0.39, 1.01, 4.1, 5.7, 6.8], "bonds_at_the_saddle": "C–H 1.50 Å", "log10_prefactor": 14.6}, {"step": "CH3N(CH3)CH2C(CH3)O* → CH3N(CH3)CH2C(CH3)O(g)", "times": "2", "rev-vdW-DF2": [1.6, 1.6, 3.7, 6.5, 8.5], "r²SCAN+rVV10": [2.11, 2.11, -1.7, 2.1, 4.8], "optB88-vdW": [1.68, 1.68, 2.9, 5.9, 7.9], "RPBE": [-0.38, 0.0, 13.0, 13.1, 13.1], "log10_prefactor": 20.6}, {"step": "2 H* → H2*, with no saddle by assumption", "note": "Many starts of H2* fell apart as they relaxed on the learned potential PET-MAD, so the simulation lets it split and rejoin with no saddle, beside any path that has one. DFT didn't test that.", "reaction_energy_eV": {"rev-vdW-DF2": 0.82, "r²SCAN+rVV10": 0.85, "optB88-vdW": 0.79, "RPBE": 0.76}}, {"step": "H2* → H2(g)", "rev-vdW-DF2": [0.26, 0.26, 11.8, 12.2, 12.4], "r²SCAN+rVV10": [0.35, 0.35, 10.9, 11.4, 11.7], "optB88-vdW": [0.2, 0.2, 12.5, 12.7, 12.9], "RPBE": [0.0, 0.0, 13.0, 13.1, 13.1], "log10_prefactor": 14.4}, {"step": "Ni* → Ni(s)", "reaction_energy_eV": {"rev-vdW-DF2": -1.17, "r²SCAN+rVV10": -1.26, "optB88-vdW": -1.11, "RPBE": -1.05}}]}]}, "competing_reactions": {"fastest_steps_of_each_reactant_and_ligand": {"Ni(dmap)2*": [{"step": "Ni(dmap)2* → Ni(CH3N(CH3)CH2C(CH3)O)(dmap)* + H*", "values": "as above"}, {"step": "Ni(dmap)2* → Ni(CH3N(CH2)CH2CH(CH3)O)(dmap)* + H*", "rev-vdW-DF2": [-0.37, 0.81, 5.6, 6.8, 7.7], "r²SCAN+rVV10": [-0.42, 0.89, 4.8, 6.2, 7.2], "optB88-vdW": [-0.21, 0.92, 4.5, 5.9, 6.9], "RPBE": [0.2, 1.14, 2.1, 4.0, 5.3], "bonds_at_the_saddle": "C–H 1.53 Å", "log10_prefactor": 14.0}, {"step": "Ni(dmap)2* + H* → Ni(dmap)* + Hdmap*", "note": "Its top is the highest of several saddles.", "rev-vdW-DF2": [0.39, 0.95, 4.1, 5.8, 7.0], "r²SCAN+rVV10": [0.66, 1.14, 2.0, 4.1, 5.5], "optB88-vdW": [0.41, 0.99, 3.7, 5.4, 6.7], "RPBE": [-0.14, 1.03, 3.2, 5.0, 6.3], "bonds_at_the_saddle": "Ni–O 1.96 Å, O–H 1.44 Å", "log10_prefactor": 14.1}, {"step": "Ni(dmap)2* → Ni(dmap)2(g)", "rev-vdW-DF2": [2.28, 2.28, -6.0, -1.9, 1.1], "r²SCAN+rVV10": [2.98, 2.98, -13.4, -7.9, -4.1], "optB88-vdW": [2.53, 2.53, -8.7, -4.0, -0.8], "RPBE": [-0.22, 0.0, 13.0, 13.1, 13.1], "log10_prefactor": 18.2}], "N2O*": [{"step": "N2O* → N2* + O*", "rev-vdW-DF2": [-2.68, 0.09, 11.8, 11.9, 12.1], "r²SCAN+rVV10": [-2.68, 0.01, 12.6, 12.6, 12.6], "optB88-vdW": [-2.78, 0.08, 11.9, 12.0, 12.1], "RPBE": [-2.91, 0.12, 11.4, 11.6, 11.8], "bonds_at_the_saddle": "N–O 1.41 Å", "log10_prefactor": 12.7}, {"step": "N2O* → N2O(g)", "rev-vdW-DF2": [0.61, 0.61, 10.2, 11.3, 12.0], "r²SCAN+rVV10": [0.96, 0.96, 6.4, 8.2, 9.4], "optB88-vdW": [0.61, 0.61, 10.1, 11.2, 12.0], "RPBE": [-0.42, 0.0, 13.0, 13.1, 13.1], "log10_prefactor": 16.6}, {"step": "N2O* → NO* + N*", "rev-vdW-DF2": [-1.65, 0.34, 9.8, 10.4, 10.9], "r²SCAN+rVV10": [-1.28, 0.63, 6.8, 7.9, 8.7], "optB88-vdW": [-1.63, 0.37, 9.5, 10.2, 10.7], "RPBE": [-1.65, 0.28, 10.5, 11.0, 11.4], "bonds_at_the_saddle": "N–N 1.61 Å", "log10_prefactor": 13.4}], "dmap*": [{"step": "dmap* → CH3N(CH3)CH2C(CH3)O* + H*", "values": "as above"}, {"step": "dmap* → CH3N(CH2)CH2CH(CH3)O* + H*", "rev-vdW-DF2": [0.04, 0.88, 5.1, 6.4, 7.4], "r²SCAN+rVV10": [0.11, 0.9, 4.9, 6.3, 7.3], "optB88-vdW": [0.13, 0.99, 3.9, 5.5, 6.6], "RPBE": [0.28, 1.08, 2.9, 4.6, 5.9], "bonds_at_the_saddle": "C–H 1.53 Å", "log10_prefactor": 14.2}, {"step": "dmap* + O* → CH3N(CH2)CH2CH(CH3)O* + OH*", "rev-vdW-DF2": [0.26, 1.46, -0.9, 1.6, 3.3], "r²SCAN+rVV10": [0.15, 1.28, 1.1, 3.2, 4.6], "optB88-vdW": [0.32, 1.55, -1.7, 0.8, 2.6], "RPBE": [0.46, 1.68, -3.1, -0.3, 1.7], "bonds_at_the_saddle": "C–H 1.50 Å, H–O 1.23 Å", "log10_prefactor": 14.4}]}, "the_precursor_alone": {"about": "One dose and purge of the precursor on the clean face at 400 °C, in rev-vdW-DF2's simulation.", "gases_given_off_less_taken_up_per_nm2": {"CH3N(CH3)CH2C(CH3)O(g)": 92, "H2(g)": 63, "Ni(dmap)2(g)": -48, "HCN(g)": 3.1, "CO(g)": 2.8, "CO2(g)": 0.14, "C2H2(g)": 0.03}, "left_on_each_nm2": {"C2*": 4.7, "C*": 0.093}, "one_of_its_routes": "Ni(dmap)2(g) → Ni(s) + 2 CH3N(CH3)CH2C(CH3)O(g) + H2(g)", "steps": [{"step": "Ni(dmap)2(g) → Ni(dmap)2*", "values": "as above"}, {"step": "Ni(dmap)2* → Ni(CH3N(CH3)CH2C(CH3)O)(dmap)* + H*", "values": "as above"}, {"step": "Ni(CH3N(CH3)CH2C(CH3)O)(dmap)* → Ni(dmap)* + CH3N(CH3)CH2C(CH3)O*", "values": "as above"}, {"step": "Ni(dmap)* → Ni(CH3N(CH3)CH2C(CH3)O)* + H*", "rev-vdW-DF2": [0.11, 0.9, 5.8, 7.2, 8.2], "r²SCAN+rVV10": [0.34, 1.04, 4.4, 6.0, 7.2], "optB88-vdW": [0.17, 0.95, 5.3, 6.8, 7.8], "RPBE": [0.05, 0.99, 4.9, 6.4, 7.5], "bonds_at_the_saddle": "C–H 1.62 Å", "log10_prefactor": 15.1}, {"step": "Ni(CH3N(CH3)CH2C(CH3)O)* → Ni* + CH3N(CH3)CH2C(CH3)O*", "rev-vdW-DF2": [0.37, 0.68, 3.7, 4.9, 5.8], "r²SCAN+rVV10": [0.16, 0.35, 7.2, 7.8, 8.2], "optB88-vdW": [0.4, 0.71, 3.4, 4.7, 5.6], "RPBE": [1.12, 1.53, -5.4, -2.6, -0.6], "bonds_at_the_saddle": "Ni–O 2.56 Å", "log10_prefactor": 10.9}, {"step": "CH3N(CH3)CH2C(CH3)O* → CH3N(CH3)CH2C(CH3)O(g)", "times": "2", "values": "as above"}, {"step": "2 H* → H2*, with no saddle by assumption", "values": "as above"}, {"step": "H2* → H2(g)", "values": "as above"}, {"step": "Ni* → Ni(s)", "values": "as above"}]}, "by_thermodynamics": {"about": "Each reactant's most favourable overall reaction by itself or with the film, whatever its rate, among the calculated solids and this network's gases, by rev-vdW-DF2's free energy at 300 °C.", "Ni(dmap)2": {"reaction": "Ni(dmap)2(g) → Ni(s) + 3 C(s) + CO2(g) + N2(g) + 6 CH4(g)", "electronic energy, and free energy at 200, 300 and 400 °C with each gas at 1 bar, in eV": {"rev-vdW-DF2": [-3.19, -8.85, -9.89, -10.92], "r²SCAN+rVV10": [-3.03, -8.68, -9.73, -10.75], "optB88-vdW": [-3.25, -8.9, -9.94, -10.97], "RPBE": [-5.11, -10.76, -11.8, -12.83]}, "agreement": "The functionals agree on the sign at 300 °C, where they differ by up to 2.07 eV, or 20% of its mean size."}, "N2O": {"reaction": "Ni(s) + N2O(g) → NiO(s) + N2(g)", "electronic energy, and free energy at 200, 300 and 400 °C with each gas at 1 bar, in eV": {"rev-vdW-DF2": [-1.77, -1.77, -1.76, -1.76], "r²SCAN+rVV10": [-2.92, -2.92, -2.91, -2.91], "optB88-vdW": [-2.06, -2.06, -2.05, -2.05], "RPBE": [-1.43, -1.43, -1.42, -1.42]}, "agreement": "The functionals agree on the sign at 300 °C, where they differ by up to 1.49 eV, or 73% of its mean size."}}, "decomposition_in_the_gas": {"method": "Single points in Gaussian bases in our DFT code, on PBE0-D3(BJ) structures, for the single steps that a search with the learned potential OrbMol-v2 found likeliest. Saddles have transition-state theory's rates, and bonds that break without one a ceiling, from rejoining at every collision. The rates are for 10 Pa of the vapour in 100 Pa of N2, and are forward ones alone, so less is lost where the products rejoin. Surfaces, chains and routes of several steps aren't counted, and can be far faster. Against 5 measured rates of silanes' and aluminium alkyls' eliminations at high pressure, the rates were off by a mean factor of 18.1 in ωB97M-V, 19.8 in PBE0-D3(BJ) and 86.0 in r²SCAN-D4. As free-energy barriers, in ωB97M-V, 8 differences between them of over 0.2 eV (0.68 on average) were 29% off, and 100% had the right sign. So ωB97M-V missed our pass mark (tenfold, with differences under 50% off and 85% right in sign). No transition metal's rate was checked, nor the slowing at low pressure. These rates aren't in the simulation.", "Ni(dmap)2": {"fastest_at_400_°C": "Ni(dmap)2 → NiH(dmap) + CH3N(CH3)CH2C(CH3)O", "doubts": ["Some of these results are doubtful; see the notes after them."], "log10 of the calculated channels' forward rate per second at 200, 300 and 400 °C": {"ωB97M-V": [-4.7, -1.4, 0.9], "PBE0-D3(BJ)": [-3.3, -0.3, 1.9], "r²SCAN-D4": [-3.3, 0.2, 2.5], "ωB97M(2)": [-8.7, -3.2, 0.1], "CCSD(T)": [-6.8, -1.6, 0.8]}, "notes_on_the_results": {"doubts": ["The total lacks Ni(dmap)2 → Ni(dmap)(CH3) + CH3N(CH3)CH2CHO, which has no rate but may be faster.", "The fastest channel, Ni(dmap)2 → NiH(dmap) + CH3N(CH3)CH2C(CH3)O, needs a change of spin, so its real rate may be lower by many powers of ten.", "ωB97M-V's energy of Ni(dmap)2 → NiH(dmap) + CH3N(CH3)CH2C(CH3)O is 44 kJ/mol below CCSD(T)'s 293 (both electronic), so the main value is unsure.", "The energy of Ni(dmap)2 → NiH(dmap) + CH3N(CH3)CH2C(CH3)O by ωB97M(2) lies 49 kJ/mol outside the other functionals' 243 to 262 (all electronic). Either side may be wrong."]}}, "N2O": {"fastest_at_400_°C": "N2O → N2 + O", "doubts": ["Some of these results are doubtful; see the notes after them."], "log10 of a ceiling on the calculated channels' forward rate per second at 200, 300 and 400 °C": {"ωB97M-V": [-8.2, -5.2, -3.2], "PBE0-D3(BJ)": [-12.3, -8.5, -5.9], "r²SCAN-D4": [-14.2, -10.2, -7.3], "ωB97M(2)": [-8.5, -5.5, -3.4], "CCSD(T)": [-7.4, -4.6, -2.6]}, "notes_on_the_results": {"doubts": ["The fastest channel, N2O → N2 + O, needs a change of spin, so its real rate may be lower by many powers of ten."]}}}}, "simulated_growth": {"about": "Simulated every 25 °C. Growth is the metal's atoms a nm² in the last cycle, and counts from 0.15. It's unlimited, as in chemical vapour deposition, if it's over 30 or if a dose of the precursor by itself still deposits over a quarter as much after 200 to 1,900 s of it, on the shared steps, which lack any traps or routes that this cycle's add. That deposit may then still be changing, by tenfold or more. What one reactant deposits otherwise is named at about that share, and etching is a net loss of the metal. Such rates assume an endless supply of gas. Self-limited growth needn't be saturated, since the cycle may clear the residues that stop a reactant by itself. A window is where growth is self-limited, the metal's share of the deposit is within 9 at.% of the film's, the precursor doesn't go on depositing with its residues, and no foreign solid is named. One is named only if it's favoured at the end of every dose (in unlimited growth, of the precursor's), among the elements and the incomplete set of compounds, nearly all binary, that were calculated. The face also has to hold over one atom a nm² of each of its foreign elements, even if only in whole ligands, so a solid may be favoured within a window too. Of several, the one that gains most for each of its atoms is named, though another may be more stable. Wherever growth passed those tests as self-limited, up to five cycles were also run with the precursor's dose 100 times as long, and likewise with that of any co-reactant with Al or Zn. The precursor's part of a deposit is its metal, and that co-reactant's is all the rest. Unless that part was then under 4.5 atoms a nm², or under 7.5 times the usual growth, whole runs followed with the dose 10 and 100 times as long, and one that swings gives its mean. A rise from one length to the next is steep if each usual dose's length adds over 0.15 atoms a nm², and over a quarter of the usual growth. Growth doesn't count as self-limited where that part passes 45 atoms a nm² (80 for the precursor on a metal, with a co-reactant of Si or B, or with one of Al or Zn where the precursor alone deposits under 0.15) with or after a steep rise, even if it then levels off. Where the hundredfold dose gave under 45, but over 13.5 and over 22.5 times the usual growth, a dose 1,000 times as long was run too, which counts only if its own rise is steep. All those runs start from the clean face, which a longer dose can poison sooner, so a rise can be missed. The amounts are given up to 400 °C, and not for the further runs. All four functionals put every checked deposition from a halide, a carbonyl or RuO4 too far uphill, by about half of its enthalpy's mean size, so a lack of growth, or etching, may be false even where they agree.", "doubt": "With no Hubbard U, rev-vdW-DF2 forms NiO from its elements with a static energy of -1.50 eV, 40% less in size than r²SCAN+rVV10's -2.51, so it may miss an oxide. The precursor's carbon has no sink in the model's main runs, so any that stays shuts the face, and limits the growth by assumption. A lack of deposition by the precursor alone, or a window's upper end, is therefore no sign that it's stable. In the other limit, if its carbon can also become graphite with no barrier, which may be too easy, the precursor alone first goes on depositing at 150 °C in rev-vdW-DF2. Only bare C atoms and chains become graphite, so any other fragments can jam the face, and delay that by over 100 K.", "rev-vdW-DF2": {"outcomes": {"50 to 150 °C": "no growth of Ni, with solid C favoured", "175 °C": "no growth of Ni, with solid C favoured; the precursor by itself deposits more if its residues can form Ni3C (which is unstable to its elements at 300 °C, and so stands for an impure film)", "200 to 225 °C": "self-limited growth, with solid C favoured", "250 to 575 °C": "unlimited growth, with solid C favoured", "600 to 650 °C": "unlimited growth, with solid C favoured; the precursor by itself deposits more if its residues can form Ni3C (which is unstable to its elements at 300 °C, and so stands for an impure film)"}, "°C": [100, 150, 200, 250, 300, 350, 400], "Ni in a cycle": [0, 0, 6.7, 37, 42, 56, 69], "Ni from the precursor alone, with no sink for its carbon": [0, 0, 0, 0.0098, 0.024, 0.048, 0.12], "the same if its residues can form solids": [0, 0, 0.37, 0.51, 0.67, 0.75, 0.88], "Ni from the precursor alone, if its residues can form solids, and its carbon graphite, with no barrier": [0, 0.19, 0.34, 0.46, 0.6, 0.7, 0.84], "still_changing_in_the_last_cycle": "200 °C", "C left in broken ligands by its first dose": [11, 11, 11, 9.6, 7.8, 8.6, 9.5], "at_175_°C_where_the_cycles_give_no_growth": {"left_on_each_nm2": {"O*": 9.2, "NiO(dmap)*": 2.4, "NO*": 0.2}, "most_limiting_step": "The face is still slowly filling with C and O, of which the doses remove less than they bring."}}, "r²SCAN+rVV10": {"outcomes": {"50 to 150 °C": "no growth of Ni, with solid C favoured", "175 °C": "no growth of Ni, with solid NiO favoured", "200 to 225 °C": "self-limited growth, with solid C favoured", "250 to 650 °C": "self-limited growth"}, "°C": [100, 150, 200, 250, 300, 350, 400], "Ni in a cycle": [0, 0, 1.3, 2.8, 2.7, 3.1, 4.6], "Ni from the precursor alone, with no sink for its carbon": [0, 0, 0, 0, 0, 0, 0], "Ni from the precursor alone, if its residues can form solids, and its carbon graphite, with no barrier": [0.021, 0.028, 1.9, 11, 120, 1100, 7400], "C left in broken ligands by its first dose": [11, 12, 11, 9.3, 9.0, 9.1, 9.5], "at_175_°C_where_the_cycles_give_no_growth": {"left_on_each_nm2": {"O*": 9.5, "NiO(dmap)*": 2.0, "CN*": 1.1}}}, "optB88-vdW": {"outcomes": {"50 to 150 °C": "no growth of Ni, with solid C favoured", "175 °C": "no growth of Ni, with solid C favoured; the precursor by itself deposits more if its residues can form Ni3C (which is unstable to its elements at 300 °C, and so stands for an impure film)", "200 °C": "self-limited growth, with solid C favoured", "225 °C": "unlimited growth, with solid C favoured", "250 °C": "growth; the deposit rises steeply with a longer dose of Ni(dmap)2, to several layers; the precursor by itself deposits more if its residues can form Ni3C (which is unstable to its elements at 300 °C, and so stands for an impure film)", "275 to 650 °C": "unlimited growth, with solid C favoured"}, "°C": [100, 150, 200, 250, 300, 350, 400], "Ni in a cycle": [0, 0, 14, 7.2, 50, 69, 87], "Ni from the precursor alone, with no sink for its carbon": [0.024, 0, 0.021, 0.27, 0.66, 3.6, 12], "the same if its residues can form solids": [0.024, 0, 0.84, 2.0, 3.5, 4.1, 4.4], "Ni from the precursor alone, if its residues can form solids, and its carbon graphite, with no barrier": [0.024, 0.25, 0.8, 1.8, 2.9, 3.6, 4.0], "atoms a nm² in a cycle with longer doses of Ni(dmap)2": {"250 °C": {"times as long": [1, 10, 100], "Ni": [7.2, 61, 98]}}, "still_changing_in_the_last_cycle": "200 °C", "C left in broken ligands by its first dose": [11, 11, 11, 10, 7.4, 8.9, 9.4], "at_175_°C_where_the_cycles_give_no_growth": {"left_on_each_nm2": {"O*": 9.4, "NiO(dmap)*": 2.4}, "most_limiting_step": "The face is still slowly filling with C and O, of which the doses remove less than they bring."}}, "RPBE": {"outcomes": {"50 to 650 °C": "no growth of Ni"}, "°C": [100, 150, 200, 250, 300, 350, 400], "Ni in a cycle": [0, 0, 0, 0, 0, 0, 0], "Ni from the precursor alone, with no sink for its carbon": [0, 0, 0, 0, 0, 0, 0], "Ni from the precursor alone, if its residues can form solids, and its carbon graphite, with no barrier": [0, 0, 0, 0, 0, 0, 0], "C left in broken ligands by its first dose": [0, 0, 0, 0, 0, 0, 0], "at_400_°C_where_the_cycles_give_no_growth": {"left_on_each_nm2": {"O*": 4.8}, "most_limiting_step": "Ni(dmap)2* → Ni(CH3N(CH3)CH2C(CH3)O)(dmap)* + H*, in the dose and purge of Ni(dmap)2. Its barrier on the bare face is 0.63 eV. Made ten times faster both ways, it raises the growth a few cycles later from 0.0001 to 0.00099, the most of 2 tried that pile up no residue. Over the last 20 of 200 more cycles the mean growth is 0.00099 with that haste, and 0.0001 without."}}, "rev-vdW-DF2, if every adsorbate crowds every other": {"50 to 175 °C": "no growth of Ni, with solid C favoured", "200 to 400 °C": "no growth of Ni, with solid NiO favoured; the precursor by itself deposits more if its residues can form Ni3C (which is unstable to its elements at 300 °C, and so stands for an impure film)", "425 to 650 °C": "no growth of Ni; the precursor by itself deposits more if its residues can form Ni3C (which is unstable to its elements at 300 °C, and so stands for an impure film)"}}, "one_simulated_cycle": {"about": "Cycle 100 of rev-vdW-DF2's simulation at 225 °C, on each nm². Only the largest amounts are given.", "doses": [{"dose": "Ni(dmap)2", "gases_given_off_less_taken_up": {"CH3N(CH3)CH2C(CH3)O(g)": 37, "H2(g)": 31, "Ni(dmap)2(g)": -20, "HCN(g)": 2.9, "CO(g)": 1.3, "CO2(g)": 0.24, "H2O(g)": 0.018}, "left_after_its_purge": {"O*": 3.8, "CHC*": 3.2, "NO*": 1.5, "CO*": 1.5, "C2*": 0.57, "N*": 0.11}}, {"dose": "N2O", "gases_given_off_less_taken_up": {"N2O(g)": -16, "N2(g)": 16, "CO2(g)": 8.1, "H2(g)": 1.3, "H2O(g)": 0.3, "HCN(g)": 0.034, "CO(g)": 0.015}, "left_after_its_purge": {"O*": 3.9, "NO*": 1.7, "CO*": 0.52, "CN*": 0.36, "CHC*": 0.099, "C2*": 0.058}}]}, "simulated_window_up_to_400_°C": {"rev-vdW-DF2": "none", "r²SCAN+rVV10": "250 to 400 °C", "optB88-vdW": "none", "RPBE": "none", "agreement": "The functionals disagree on whether there is one.", "rev-vdW-DF2, if every adsorbate crowds every other": "none", "what the precursor's own deposition leaves of each window if its carbon can also become graphite with no barrier": {"r²SCAN+rVV10": "none"}, "self-limited growth, without the window's other conditions": {"rev-vdW-DF2": "200 to 225 °C", "r²SCAN+rVV10": "200 to 400 °C", "optB88-vdW": "200 °C", "RPBE": "none"}}}